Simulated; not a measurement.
{"formula": "V2OF4", "space_group": "C2/c", "property": "band gap", "method": {"name": "HSE06, without phonons or spin–orbit coupling", "program": "dft", "known_error": "In our tests on seven magnetic oxides of Ti or V, HSE06's gap was 0.9 to 2.2 eV wider than the measured one."}, "notes": ["Whether the gap is direct is judged in the zone of the magnetic cell, which is twice as large as the crystal's primitive cell and folds its bands.", "Excitations within a partly filled d shell can absorb light far below this gap.", "The remaining notes are on the crystal's structure and ground state.", "r²SCAN+U can choose the wrong magnetic order, or give one to a crystal that really has none."], "structure": {"cell": {"a": 12.613, "b": 4.823, "c": 5.559, "beta": 104.22}, "sites": [["V", "8f", 0.136, 0.2429, 0.281], ["O", "4e", 0, 0.1367, 0.25], ["F", "8f", 0.1136, 0.4162, 0.9532], ["F", "8f", 0.2022, 0.0826, 0.631]], "relaxed_in": "r²SCAN+U (U = 1 eV on V)", "starting_structure": "a calculated one from the Alexandria database"}, "values": {"band_gap_eV": 2.9, "gap_type": "indirect", "least_direct_gap_eV": 2.93, "sizes_of_the_largest_moments_within_atomic_spheres_μB": {"V": 1.46, "O": 0.17}}, "ground_state": {"method": "r²SCAN+U", "program": "dft", "energy_above_hull_meV_per_atom": 68, "band_gap_eV": 1.4, "magnetic_order": "antiferromagnetic"}, "run_times": {"this_property": ["HSE06 single point with band energies (28 atoms, 24 k-points, bands at 5 k-points, spin-polarised): 91 s on 16 vCPUs (AMD EPYC)."]}}